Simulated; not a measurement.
{"formula": "Ca4BiPO", "space_group": "I4mm", "property": "Raman spectrum", "method": {"name": "harmonic modes at Γ, from force constants, Born charges and Raman tensors by perturbation theory in r²SCAN, with Placzek's formula for a powder's areas at 532 nm and 300 K, off resonance", "program": "The DFT code, with our own scripts for the modes, their symmetries and their areas", "known_error": "In our tests on 40 insulators, half of 110 measured Raman lines were met within 1.4%, and nine in ten within 7%; the line of largest area was the one that is measured strongest in 8 of 10 crystals (whose spectra we took from memory), and no efficiency was set against a measured one."}, "notes": ["Strongest means of largest area. Widths aren't calculated, and a narrow line may stand taller.", "Only a few kinds of bond are examined in naming a mode's motion, so it may also stretch others.", "The vibrations are calculated without spin–orbit coupling, which can shift them with such heavy atoms.", "Stability away from Γ wasn't calculated.", "The remaining notes are on the crystal's structure and ground state.", "Without spin–orbit coupling, the gap in r²SCAN of a compound of Pb, Bi or Po can be far wider than the real one, as it is in PbTe and Bi₂Te₃.", "With spin–orbit coupling a gap in r²SCAN is usually too narrow, so it needn't be nearer the real one than the gap without."], "caution": "Some of these results are doubtful; see the notes after them.", "structure": {"cell": {"a": 4.585, "c": 16.238}, "sites": [["Ca", "2a", 0, 0, 0], ["Ca", "2a", 0, 0, 0.3528], ["Ca", "4b", 0, 0.5, 0.1549], ["Bi", "2a", 0, 0, 0.8031], ["P", "2a", 0, 0, 0.5308], ["O", "2a", 0, 0, 0.1409]], "relaxed_in": "r²SCAN", "starting_structure": "a calculated one from the Open Quantum Materials Database"}, "values": {"lines_allowed_by_symmetry": 12, "strongest_line_cm-1": 145, "strongest_line_percent_of_area": 32, "strongest_line_efficiency_1e-9_per_cm_per_sr": 210, "total_efficiency_1e-9_per_cm_per_sr": 670, "lines": [{"frequency_cm-1": 83, "symmetry": "E", "area_percent_of_strongest": 18, "kinetic_energy_and_motion": "Ca 50%, Bi 41%"}, {"frequency_cm-1": 104, "symmetry": "E", "area_percent_of_strongest": 28, "kinetic_energy_and_motion": "Ca 70%, P 27%"}, {"frequency_cm-1": 125, "symmetry": "A1", "area_percent_of_strongest": 24, "kinetic_energy_and_motion": "Ca 48%, Bi 46%"}, {"frequency_cm-1": 139, "symmetry": "B1", "area_percent_of_strongest": 3, "kinetic_energy_and_motion": "Ca 100%"}, {"frequency_cm-1": 145, "symmetry": "E", "area_percent_of_strongest": 100, "kinetic_energy_and_motion": "Ca 90%"}, {"frequency_cm-1": 153, "symmetry": "A1", "area_percent_of_strongest": 3, "kinetic_energy_and_motion": "Ca 81%, O 16%"}, {"frequency_cm-1": 172, "symmetry": "E", "area_percent_of_strongest": 3, "kinetic_energy_and_motion": "P 54%, Ca 45%"}, {"frequency_cm-1": 241, "symmetry": "A1", "area_percent_of_strongest": 51, "kinetic_energy_and_motion": "P 71%, Ca 28%"}, {"frequency_cm-1": 253, "symmetry": "E", "area_percent_of_strongest": 31, "kinetic_energy_and_motion": "Ca 86%"}, {"frequency_cm-1": 275, "symmetry": "A1", "area_percent_of_strongest": 16, "kinetic_energy_and_motion": "Ca 85%"}, {"frequency_cm-1": 350, "symmetry": "A1", "area_percent_of_strongest": 26, "kinetic_energy_and_motion": "O 80%, Ca 20%; stretches Ca–O"}, {"frequency_cm-1": 378, "symmetry": "E", "area_percent_of_strongest": 10, "kinetic_energy_and_motion": "O 78%, Ca 21%; stretches Ca–O"}], "optical_modes_by_where_symmetry_allows_them": {"Raman": "B1", "Raman and infrared": "5A1 + 6E"}, "mean_electronic_permittivity": 7.47}, "ground_state": {"method": "r²SCAN", "program": "dft", "energy_above_hull_meV_per_atom": 7, "magnetic_order": "none"}, "notes_on_the_results": {"notes": ["For the three strongest lines, the sites with at least 15% of the kinetic energy are: Ca2 (83%) in the E line at 145 cm⁻¹; P (71%) and Ca3 (19%) in the A1 line at 241 cm⁻¹; Ca3 (83%) in the E line at 253 cm⁻¹. An element's sites are numbered in the structure's order.", "With a least direct gap of only 1.58 eV in r²SCAN, the Raman strengths are rough, and in our test a gap of 1.2 eV gave ZnO the wrong strongest line. They grow fast as a gap narrows, so any error in the gap shows in them, and a laser of 2.33 eV that is near the real gap, or above it, gives other strengths, by resonance.", "Polar modes are given at their transverse frequencies, with only the Raman area that is scattered within about 15 cm⁻¹ of those. Their longitudinal and oblique waves scatter at other frequencies, up to 418 cm⁻¹, and are left out of the lines, the total and the shares."]}, "run_times": {"this_property": ["r²SCAN DFPT Γ-point phonons, permittivity and Born charges with their ground state (7 atoms, 100 k-points, 600-point k-mesh for the density and further k-points of its own for the field's response): 68 s on 16 vCPUs (Intel Xeon).", "r²SCAN DFPT Raman tensors and χ⁽²⁾ with their ground state (7 atoms, 5×5×5 k-mesh, 11×11×11 k-mesh for the density and further k-points of its own for the field's response): 2.5 min on 16 vCPUs (AMD EPYC).", "Together these used 58 vCPU-minutes."]}}